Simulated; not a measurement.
{"fragment": "RuO(CH2CHCHCH2)", "formula": "RuC4H6O", "face": "Ru(0001)", "about": "Part of a network of reactions for the thermal atomic layer deposition of Ru on itself. The slab was cut from the crystal at rev-vdW-DF2's lattice (a = 2.711, c = 4.276 Å), and is 6.4 Å thick, with its lowest 50% of atoms held. In rev-vdW-DF2's tests of this slab with Cl, CO and an adatom, a finer k-mesh than the energies' moved an energy of adsorption by up to 0.01 eV (0.5%), a wider cell (where the site was the same) by 0.01 eV (0.6%), and more held layers by 0.07 eV (3.3%), where the percentages are of those energies' mean size.", "method": "Plane-wave PAW DFT. rev-vdW-DF2 made the structures and vibrations, from starts that learned potentials proposed, and r²SCAN+rVV10, optB88-vdW and RPBE are single points on those structures. optB88-vdW is close kin to rev-vdW-DF2, so their agreement shows little, and RPBE has no dispersion, so it binds large fragments too weakly. A star marks what is adsorbed. Each fragment is alone in its cell on a clean face, where a film that grows is crowded and rough. Energies are electronic, with no zero-point energy unless they say so. The slab is Ru64, with its lowest 32 atoms held, in a cell of 1.02 nm² by 25 Å, with a dipole correction. Its k-mesh is 2×2 shifted for structures and 3×3 shifted for energies, which are extrapolated from a Gaussian smearing of 0.2 eV. Each energy had a search for lower electronic states. rev-vdW-DF2's also tested for a magnet, and the other methods have spin only where it found one. Free molecules and solids were relaxed in rev-vdW-DF2 too, in cells and meshes of their own, and each method has one cutoff for them and the slab. Atoms count as bonded within 1.22 times the sum of their covalent radii plus 0.1 Å, and hollows of different stacking aren't told apart. Wavenumbers are with the slab held still, so by the reduced mass the stretch of a bond to one of its atoms is too low, by up to about half where that atom is much the lighter.", "search": "The learned potential PET-MAD relaxed 112 starts, which were made by docking it at random sites. It then tried 96 changes to the lowest. Another learned potential relaxed 144 more starts. DFT relaxed 5 of the proposed structures.", "known_errors": ["Against 9 binding energies of H, O and small molecules on Ru, Rh and Ir, derived from measurements, the mean absolute error was 0.33 eV (29% of the mean size) in rev-vdW-DF2, 0.49 (43%) in r²SCAN+rVV10, 0.33 (29%) in optB88-vdW and 0.29 (25%) in RPBE. In rev-vdW-DF2, all of them were too strong. RPBE's error is mostly that of NH₃ and two alkanes, which it binds too weakly or not at all. In rev-vdW-DF2, 7 differences between them of over 0.2 eV (0.61 on average) were 25% off, and 100% had the right sign. So rev-vdW-DF2 missed our pass mark (0.2 eV and 25%, with differences under 50% off and 85% right in sign). Trends between faces are barely tested. No measured case had a halogen, a precursor or a large ligand, or was on Mo or a compound.", "In all 26 whole reactions that were checked against tabulated enthalpies (of metal halides, carbonyls and RuO₄), all four methods put the way from the gaseous precursor to the film too far uphill, by a mean 1.6 to 1.9 eV a molecule (47% to 57% of the mean size). Their spread doesn't show this error, and how it's shared among the steps is unknown.", "A random 75 early fragments were searched again, about three times as hard and from another seed. In rev-vdW-DF2 that found a state over 0.1 eV lower (3% of a mean formation energy) in 6 of them, by at most 0.8 eV. The larger ones among them had had about 50 to 65 starts on PET-MAD, where later ones have 112."], "first_starts_that_became_something_else_on_PET-MAD": {"Ru(CH2CHCHCH2)* + O*": 7, "RuO(CH2CHCHCH)* + H*": 1, "RuHO(CH2CHCCH2)*": 1}, "formation_energy_eV": {"reaction": "Ru(solid) + 4 CH4(g) + H2O(g) → RuO(CH2CHCHCH2)* + 6 H2(g)", "rev-vdW-DF2": 3.39, "r²SCAN+rVV10": 3.6, "optB88-vdW": 3.34, "RPBE": 5.32, "range": "1.98 eV, 51% of their mean size (0.26 eV without RPBE)", "signs": "agree"}, "in_rev-vdW-DF2": {"bonded": "Ru to 4 Ru; C to 1 Ru (×2); C to 2 Ru; H to 1 Ru; O to 1 Ru", "bonds_to_the_slab_Å": {"Ru1–Ru(s)": [2.35, 2.37, 2.81, 3.12], "C2–Ru(s)": [2.16], "C5–Ru(s)": [2.43, 2.51], "H6–Ru(s)": [2.01], "C7–Ru(s)": [2.26], "O12–Ru(s)": [1.98]}, "own_bonds_Å": {"C2–C5": 1.45, "C5–C7": 1.44, "Ru1–C9": 2.09, "C7–C9": 1.47, "Ru1–O12": 1.84}, "bader_charge_e": -0.7, "bader_charges_e": {"Ru1": 0.55, "C2": -0.15, "C5": -0.15, "C7": -0.1, "C9": -0.2, "O12": -0.81}, "work_function_eV": {"clean": 5.3, "with_it": 4.61}, "d_band_centre_of_the_bonded_atoms_when_clean_eV": -1.46, "largest_move_of_a_slab_atom_Å": 0.19, "wavenumbers_cm-1": "84 104 127 129 148 180 214 266 295 375 386 476 510 554 634 638 669 765 855 904 966 973 1019 1059 1124 1165 1289 1362 1381 1413 2532 2913 2968 2983 3002 3054", "poses_and_their_eV_above_it_on_the_structures_mesh": [["Ru to 4 Ru; C to 1 Ru (×2); C to 2 Ru; H to 1 Ru; O to 1 Ru", 0.0], ["Ru to 3 Ru; C to 3 Ru; O to 2 Ru", 0.09], ["Ru to 3 Ru; C to 2 Ru; C to 1 Ru; O to 1 Ru", 0.11], ["Ru to 3 Ru; C to 1 Ru; C to 3 Ru; O to 1 Ru", 0.2]], "structure_Å": "Ru1 0.00 0.00 1.83; C2 -3.98 -0.81 2.17; H3 -3.23 -1.39 2.71; H4 -5.01 -1.08 2.45; C5 -3.75 0.60 1.98; H6 -4.68 1.25 2.00; C7 -2.56 1.33 2.35; H8 -2.69 2.41 2.47; C9 -1.46 0.73 3.12; H10 -0.93 1.47 3.74; H11 -1.75 -0.15 3.71; O12 1.58 -0.92 2.03; Ru(s) -1.02 -1.15 0.04; Ru(s) -2.24 1.31 0.10; Ru(s) 1.91 -1.10 0.09; Ru(s) 0.49 1.49 0.05; Ru(s) -3.63 -1.07 0.05; Ru(s) -4.97 1.33 0.01"}, "run_times": ["a search for a fragment's poses with the learned potential PET-MAD (76 atoms): 622 s on 16 vCPUs (AMD EPYC).", "relaxations with a learned potential, and not DFT (76 atoms): 41 s on one shared H100.", "rev-vdW-DF2 relaxation of a slab, 6 runs (64 to 76 atoms): 29 to 263 s each on 16 vCPUs (AMD EPYC).", "rev-vdW-DF2 single point on a slab, with a search for lower electronic states, 4 runs (64 to 76 atoms): 18 to 427 s each on 16 vCPUs (AMD EPYC).", "r²SCAN+rVV10 single point on a slab, with a search for lower electronic states, 2 runs (64 to 76 atoms): 115 to 193 s each on 16 vCPUs (AMD EPYC).", "optB88-vdW single point on a slab, with a search for lower electronic states, 2 runs (64 to 76 atoms): 35 to 75 s each on 16 vCPUs (AMD EPYC).", "RPBE single point on a slab, with a search for lower electronic states, 2 runs (64 to 76 atoms): 31 to 66 s each on 16 vCPUs (AMD EPYC).", "rev-vdW-DF2 force constants of an adsorbate by finite differences in the DFT code, 2 runs (76 atoms): 516 to 855 s each on 16 vCPUs (AMD EPYC)."]}